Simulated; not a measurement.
{"formula": "TiRh4Ir", "space_group": "Cmmm", "property": "orbital make-up of the electronic states", "method": {"name": "r²SCAN, with Löwdin's projections of the states", "program": "our DFT code", "known_error": "In our tests on 61 crystals, our DFT code and VASP agreed within 0.05 eV on a centre and 1 point on a share nine times in ten, but another choice of orbitals often changes a share by 10 to 60% of itself, and typically moves a centre by 0.1 eV, or by 0.3 for an early metal's d and 0.7 for a metal's p."}, "notes": ["Our DFT code projects the states on free atoms' orbitals, made orthogonal by Löwdin's method, and our own script averages over energy, so counts and shares are approximate.", "A shell's centre is the mean energy of the middle 80% of its filled states, over all its element's atoms, and its marks are the means around their 10% and 90% points. Its count includes its share of the bonds, so a formally empty shell has one too.", "Energies are from the Fermi level, and states are counted down to −12 eV, or −17 for Ti 3d. A shell may have gaps between its marks, so its centre is a mean and needn't be a level. Weight in a distant band can pull a mark far out, and the centre too.", "Densities of states are of both spins, and are converged to about 5%, except beside narrow peaks and in dips. Those at the Fermi level are averaged over about 0.1 eV, so beside a steep edge they take in its tail.", "The rest of the states lies in shells that aren't named, such as most elements' outer s, or in no orbital, as between the atoms. Most metals' empty p shells aren't projected on, so their neighbours' counts and shares take in part of that weight.", "These states are calculated without spin–orbit coupling, which would split Ir 5d."], "values": {"filled_shells": {"Ti 3d": {"electrons_per_atom": 2.8, "centre_eV": -2.52, "lower_mark_eV": -5.2, "upper_mark_eV": -0.5}, "Rh 4d": {"electrons_per_atom": 8.2, "centre_eV": -2.85, "lower_mark_eV": -5.2, "upper_mark_eV": -0.6}, "Ir 5d": {"electrons_per_atom": 7.8, "centre_eV": -3.36, "lower_mark_eV": -5.4, "upper_mark_eV": -0.9}}, "states_at_the_fermi_level_per_eV_per_atom": 0.93, "mean_states_per_eV_per_atom_in_ranges_from_the_fermi_level": {"−1.5 to 0 eV": 1.32, "−0.3 to 0 eV": 1.1, "0 to 0.3 eV": 0.73, "0 to 1.5 eV": 0.76}, "shares_at_the_fermi_level_percent": {"Rh 4d": 72, "Ir 5d": 10, "Ti 3d": 9, "the rest": 9}, "states_at_the_fermi_level_per_eV_per_atom_of_its_element": {"Ti 3d": 0.52, "Rh 4d": 1.01, "Ir 5d": 0.54}}, "structure": {"cell": {"a": 3.814, "b": 11.508, "c": 3.819}, "sites": [["Ti", "2a", 0, 0, 0], ["Rh", "4i", 0, 0.3359, 0], ["Rh", "4j", 0, 0.166, 0.5], ["Ir", "2c", 0.5, 0, 0.5]], "relaxed_in": "r²SCAN", "starting_structure": "a calculated one from the Alexandria database"}, "ground_state": {"method": "r²SCAN", "program": "our DFT code", "energy_above_hull_meV_per_atom": 19, "magnetic_order": "none"}, "notes_on_the_results": {"notes": ["Within 1.5 eV of the Fermi level the density of states, per eV and atom and averaged over about 0.1 eV, is highest (1.56) at −1.05 eV. Within 1.5 eV of the Fermi level it is lowest (0.61) at +0.35 eV."]}, "run_times": {"this_property": ["Our DFT code, r²SCAN single point with density of states (6 atoms, 900 k-points, 5,508-point k-mesh for the density of states): 26 s on 16 vCPUs (AMD EPYC)."]}}